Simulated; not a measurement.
{"formula": "Co2IrO6", "space_group": "P4_2/mnm", "property": "orbital make-up of the electronic states", "method": {"name": "r²SCAN+U (U = 2.3 eV on Co), with Löwdin's projections of the states", "program": "our DFT code", "known_error": "In our tests on eleven compounds of Cr to Ni, VASP's U, which acts on other orbitals than our DFT code's, gave the d states 1 to 9 points more of the valence edge, in one made the lowest empty state another band's, and moved the d states' centre up by up to 0.4 eV and the anion's p down by up to 0.6 in the five where those were compared, while another choice of orbitals often changes a share by 10 to 60% of itself."}, "notes": ["Our DFT code projects the states on free atoms' orbitals, made orthogonal by Löwdin's method, and our own script averages over energy, so counts and shares are approximate.", "A shell's centre is the mean energy of the middle 80% of its filled states, over all its element's atoms, and its marks are the means around their 10% and 90% points. Its count includes its share of the bonds, so a formally empty shell has one too.", "What a shell has below the lowest energy that is counted, as in the 2s bands of N, O and F, is left out, so its count can be short.", "Energies are from the valence-band top, and states are counted down to −12 eV. A shell may have gaps between its marks, so its centre is a mean and needn't be a level. Weight in a distant band can pull a mark far out, and the centre too.", "The U lowers the filled states of the shell that it acts on and raises the empty ones, so these figures depend on its size.", "The shares of the highest filled and the lowest empty state are means over any states that are degenerate with them. Those within 0.3 eV can differ, since a flatter band nearby can outweigh that state.", "The rest of the states lies in shells that aren't named, such as most elements' outer s, or in no orbital, as between the atoms. Most metals' empty p shells aren't projected on, so their neighbours' counts and shares take in part of that weight.", "These states are calculated without spin–orbit coupling, which would split Ir 5d, and could mix or swap the make-up of the band edges.", "The remaining notes are on the crystal's structure and ground state.", "With spin–orbit coupling a gap in r²SCAN+U is usually too narrow, so it needn't be nearer the real one than the gap without.", "r²SCAN+U can choose the wrong magnetic order, or give one to a crystal that really has none."], "caution": "The crystal's structure or ground state is in some doubt; see the notes after the results.", "structure": {"cell": {"a": 4.359, "c": 8.816}, "sites": [["Co", "4e", 0, 0, 0.3341], ["Ir", "2a", 0, 0, 0], ["O", "4f", 0.3063, 0.3063, 0], ["O", "8j", 0.3038, 0.3038, 0.3296]], "relaxed_in": "r²SCAN+U (U = 2.3 eV on Co)", "starting_structure": "a calculated one from the Alexandria database"}, "values": {"filled_shells": {"Co 3d": {"electrons_per_atom": 7.1, "centre_eV": -3.12, "lower_mark_eV": -6.1, "upper_mark_eV": -1.2}, "Ir 5d": {"electrons_per_atom": 6.2, "centre_eV": -4.82, "lower_mark_eV": -7.9, "upper_mark_eV": -0.9}, "O 2p": {"electrons_per_atom": 4.8, "centre_eV": -4.39, "lower_mark_eV": -7.5, "upper_mark_eV": -1.3}}, "shares_within_0.3_eV_of_the_valence_band_top_percent": {"O 2p": 54, "Ir 5d": 28, "Co 3d": 17, "the rest": 2}, "shares_within_0.3_eV_of_the_conduction_band_bottom_percent": {"O 2p": 52, "Ir 5d": 36, "Co 3d": 10, "the rest": 2}, "shares_of_the_highest_filled_state_percent": {"O 2p": 57, "Ir 5d": 27, "Co 3d": 15, "the rest": 1}, "shares_of_the_lowest_empty_state_percent": {"O 2p": 48, "Ir 5d": 38, "Co 3d": 11, "the rest": 3}}, "ground_state": {"method": "r²SCAN+U", "program": "our DFT code", "energy_above_hull_meV_per_atom": 7, "magnetic_order": "antiferromagnetic"}, "notes_on_the_results": {"notes": ["The remaining notes are on the crystal's structure and ground state.", "Where a spin is spread over several atoms, as here, the gap in r²SCAN+U was mostly from a tenth to nearly all of HSE06's in our tests."]}, "run_times": {"this_property": ["Our DFT code, r²SCAN+U single point with density of states (36 atoms, 5×5×5 k-mesh, 10×10×10 k-mesh for the density of states, spin-polarised): 4.7 min on 16 vCPUs (AMD EPYC)."]}}